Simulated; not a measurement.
{"series": "A film of polar (Pca2₁) Hf₀.₅Zr₀.₅O₂, at the polar bulk's lattice, between Pd(111) electrodes", "what_changes": "the film's orientation", "about": "These values are gathered from the members' own records, and the series may have further members that aren't given here. A pair of members is compared in the methods that have both. The methods disagree on it if two put it in opposite orders, each by more than any stated margin, and it's otherwise too close to tell if one is within that margin. Signs are counted likewise. A percentage is null where the mean size is within the margin. Agreement between methods doesn't show that they're right.", "quantities": [{"quantity": "the electron barrier at the top electrode, with the polarisation pointing towards it, with HSE06's band edges, in eV", "methods_and_checks": ["Each is a shorted, periodic stack at 0 K, relaxed in r²SCAN+rVV10 in VASP from one domain, with interfaces that the learned potential PET-MAD proposed. The other methods are single points on that structure. The electrodes are strained onto the film, by amounts and in cells that can differ between members. An alloy is one ordered arrangement. A stack with an electrode of pure Fe, Co or Ni has collinear spin, and any other has no spin, even if it's magnetic. A barrier is the distance from the Fermi level to the film's band edge, extrapolated to its outermost cations along the straight line of the electrostatic potential at its middle's atoms, whose slope is the field. In a polar (001) fluorite that line is fitted with a tail from each face, which falls to 31% a plane, so its field is the one that the middle would have without the faces' distortions. The values with HSE06's edges are r²SCAN+rVV10's, moved by HSE06's shift of the edge in the film's bulk, so for one bulk their changes are r²SCAN+rVV10's own. These ideal interfaces miss our marks against measured ones, which are rough, oxidised and full of defects. Our 52 barriers with HSE06's edges are a mean of 0.6 eV (28%) off, counting three that we couldn't calculate as wholly wrong, and their changes between electrodes 0.47 eV (94%), with 71% of signs right. In GaN the Fermi level always came out too near the valence band, by up to 1.2 eV. In our own tests, HSE06 in the whole stack differed from its edges alone by a mean of 0.15 eV, and by up to 0.7 (25%). An electrode twice as thick moved two stacks' barriers by up to 0.07 eV (3%), and Quantum ESPRESSO matched VASP's PBEsol barriers to a mean of 0.01 eV (under 1%). Faces of nearly the same energy can have very different barriers, and the search can miss a lower one. Between HfO₂, Hf₀.₅Zr₀.₅O₂ and ZrO₂ on one electrode, beyond the usual shift between those films, 30% of the barriers differed by over 0.25 eV (14% of their mean), and the worst by 2.5 eV, which can reverse the change on switching. So such a difference may come from the face that was found, and not from the film or electrode."], "members": [{"member": "(001), 8 cation planes thick", "note": "Its cell has 26 Å², with an electrode strained by up to 5%.", "HSE06's edges on r²SCAN+rVV10's line-up": 3.43}, {"member": "(111), 6 cation planes thick", "note": "Its cell has 45 Å², with an electrode strained by up to 2%.", "HSE06's edges on r²SCAN+rVV10's line-up": 2.6}]}, {"quantity": "the electron barrier at the top electrode, with the polarisation pointing towards it, in eV", "methods_and_checks": ["Each is a shorted, periodic stack at 0 K, relaxed in r²SCAN+rVV10 in VASP from one domain, with interfaces that the learned potential PET-MAD proposed. The other methods are single points on that structure. The electrodes are strained onto the film, by amounts and in cells that can differ between members. An alloy is one ordered arrangement. A stack with an electrode of pure Fe, Co or Ni has collinear spin, and any other has no spin, even if it's magnetic. A barrier is the distance from the Fermi level to the film's band edge, extrapolated to its outermost cations along the straight line of the electrostatic potential at its middle's atoms, whose slope is the field. In a polar (001) fluorite that line is fitted with a tail from each face, which falls to 31% a plane, so its field is the one that the middle would have without the faces' distortions. These ideal interfaces miss our marks against measured ones, which are rough, oxidised and full of defects. Our 52 barriers with HSE06's edges are a mean of 0.6 eV (28%) off, counting three that we couldn't calculate as wholly wrong, and their changes between electrodes 0.47 eV (94%), with 71% of signs right. In GaN the Fermi level always came out too near the valence band, by up to 1.2 eV. In our own tests, HSE06 in the whole stack differed from its edges alone by a mean of 0.15 eV, and by up to 0.7 (25%). An electrode twice as thick moved two stacks' barriers by up to 0.07 eV (3%), and Quantum ESPRESSO matched VASP's PBEsol barriers to a mean of 0.01 eV (under 1%). Faces of nearly the same energy can have very different barriers, and the search can miss a lower one. Between HfO₂, Hf₀.₅Zr₀.₅O₂ and ZrO₂ on one electrode, beyond the usual shift between those films, 30% of the barriers differed by over 0.25 eV (14% of their mean), and the worst by 2.5 eV, which can reverse the change on switching. So such a difference may come from the face that was found, and not from the film or electrode."], "members": [{"member": "(001), 8 cation planes thick", "note": "Its cell has 26 Å², with an electrode strained by up to 5%.", "r²SCAN+rVV10": 3.01, "PBEsol": 2.69, "LDA": 2.64, "RPBE": 2.75, "TASK": 3.47}, {"member": "(111), 6 cation planes thick", "note": "Its cell has 45 Å², with an electrode strained by up to 2%.", "r²SCAN+rVV10": 2.18, "PBEsol": 1.92, "LDA": 1.87, "RPBE": 1.97, "TASK": 2.59}], "agreement": {"margin": 0.05, "all methods": {"on_each_member's_sign": {"agree": 2, "disagree": 0}, "on_each_pair's_order": {"agree": 1, "disagree": 0}}, "PBEsol against r²SCAN+rVV10": {"on_each_member's_sign": {"agree": 2, "disagree": 0}, "on_each_pair's_order": {"agree": 1, "disagree": 0}, "mean_difference": -0.29, "mean_absolute_difference_as_percent_of_the_mean_size": 11.2, "mean_absolute_difference_in_changes_between_members_as_percent_of_their_mean_size": 7.2}, "LDA against r²SCAN+rVV10": {"on_each_member's_sign": {"agree": 2, "disagree": 0}, "on_each_pair's_order": {"agree": 1, "disagree": 0}, "mean_difference": -0.34, "mean_absolute_difference_as_percent_of_the_mean_size": 13.1, "mean_absolute_difference_in_changes_between_members_as_percent_of_their_mean_size": 7.2}, "RPBE against r²SCAN+rVV10": {"on_each_member's_sign": {"agree": 2, "disagree": 0}, "on_each_pair's_order": {"agree": 1, "disagree": 0}, "mean_difference": -0.235, "mean_absolute_difference_as_percent_of_the_mean_size": 9.1, "mean_absolute_difference_in_changes_between_members_as_percent_of_their_mean_size": 6.0}, "TASK against r²SCAN+rVV10": {"on_each_member's_sign": {"agree": 2, "disagree": 0}, "on_each_pair's_order": {"agree": 1, "disagree": 0}, "mean_difference": 0.435, "mean_absolute_difference_as_percent_of_the_mean_size": 16.8, "mean_absolute_difference_in_changes_between_members_as_percent_of_their_mean_size": 6.0}}}, {"quantity": "the electron barrier at the top electrode, with the polarisation pointing away from it, with HSE06's band edges, in eV", "methods_and_checks": ["Each is a shorted, periodic stack at 0 K, relaxed in r²SCAN+rVV10 in VASP from one domain, with interfaces that the learned potential PET-MAD proposed. The other methods are single points on that structure. The electrodes are strained onto the film, by amounts and in cells that can differ between members. An alloy is one ordered arrangement. A stack with an electrode of pure Fe, Co or Ni has collinear spin, and any other has no spin, even if it's magnetic. A barrier is the distance from the Fermi level to the film's band edge, extrapolated to its outermost cations along the straight line of the electrostatic potential at its middle's atoms, whose slope is the field. In a polar (001) fluorite that line is fitted with a tail from each face, which falls to 31% a plane, so its field is the one that the middle would have without the faces' distortions. The values with HSE06's edges are r²SCAN+rVV10's, moved by HSE06's shift of the edge in the film's bulk, so for one bulk their changes are r²SCAN+rVV10's own. These ideal interfaces miss our marks against measured ones, which are rough, oxidised and full of defects. Our 52 barriers with HSE06's edges are a mean of 0.6 eV (28%) off, counting three that we couldn't calculate as wholly wrong, and their changes between electrodes 0.47 eV (94%), with 71% of signs right. In GaN the Fermi level always came out too near the valence band, by up to 1.2 eV. In our own tests, HSE06 in the whole stack differed from its edges alone by a mean of 0.15 eV, and by up to 0.7 (25%). An electrode twice as thick moved two stacks' barriers by up to 0.07 eV (3%), and Quantum ESPRESSO matched VASP's PBEsol barriers to a mean of 0.01 eV (under 1%). Faces of nearly the same energy can have very different barriers, and the search can miss a lower one. Between HfO₂, Hf₀.₅Zr₀.₅O₂ and ZrO₂ on one electrode, beyond the usual shift between those films, 30% of the barriers differed by over 0.25 eV (14% of their mean), and the worst by 2.5 eV, which can reverse the change on switching. So such a difference may come from the face that was found, and not from the film or electrode."], "members": [{"member": "(001), 8 cation planes thick", "note": "Its cell has 26 Å², with an electrode strained by up to 5%.", "HSE06's edges on r²SCAN+rVV10's line-up": 2.77}, {"member": "(111), 6 cation planes thick", "note": "Its cell has 45 Å², with an electrode strained by up to 2%.", "HSE06's edges on r²SCAN+rVV10's line-up": 2.78}]}, {"quantity": "the electron barrier at the top electrode, with the polarisation pointing away from it, in eV", "methods_and_checks": ["Each is a shorted, periodic stack at 0 K, relaxed in r²SCAN+rVV10 in VASP from one domain, with interfaces that the learned potential PET-MAD proposed. The other methods are single points on that structure. The electrodes are strained onto the film, by amounts and in cells that can differ between members. An alloy is one ordered arrangement. A stack with an electrode of pure Fe, Co or Ni has collinear spin, and any other has no spin, even if it's magnetic. A barrier is the distance from the Fermi level to the film's band edge, extrapolated to its outermost cations along the straight line of the electrostatic potential at its middle's atoms, whose slope is the field. In a polar (001) fluorite that line is fitted with a tail from each face, which falls to 31% a plane, so its field is the one that the middle would have without the faces' distortions. These ideal interfaces miss our marks against measured ones, which are rough, oxidised and full of defects. Our 52 barriers with HSE06's edges are a mean of 0.6 eV (28%) off, counting three that we couldn't calculate as wholly wrong, and their changes between electrodes 0.47 eV (94%), with 71% of signs right. In GaN the Fermi level always came out too near the valence band, by up to 1.2 eV. In our own tests, HSE06 in the whole stack differed from its edges alone by a mean of 0.15 eV, and by up to 0.7 (25%). An electrode twice as thick moved two stacks' barriers by up to 0.07 eV (3%), and Quantum ESPRESSO matched VASP's PBEsol barriers to a mean of 0.01 eV (under 1%). Faces of nearly the same energy can have very different barriers, and the search can miss a lower one. Between HfO₂, Hf₀.₅Zr₀.₅O₂ and ZrO₂ on one electrode, beyond the usual shift between those films, 30% of the barriers differed by over 0.25 eV (14% of their mean), and the worst by 2.5 eV, which can reverse the change on switching. So such a difference may come from the face that was found, and not from the film or electrode."], "members": [{"member": "(001), 8 cation planes thick", "note": "Its cell has 26 Å², with an electrode strained by up to 5%.", "r²SCAN+rVV10": 2.35, "PBEsol": 2.06, "LDA": 2.02, "RPBE": 2.12, "TASK": 2.77}, {"member": "(111), 6 cation planes thick", "note": "Its cell has 45 Å², with an electrode strained by up to 2%.", "r²SCAN+rVV10": 2.35, "PBEsol": 2.08, "LDA": 2.03, "RPBE": 2.13, "TASK": 2.77}], "agreement": {"margin": 0.05, "all methods": {"on_each_member's_sign": {"agree": 2, "disagree": 0}, "on_each_pair's_order": {"agree": 0, "disagree": 0, "too_close_to_tell": 1}}, "PBEsol against r²SCAN+rVV10": {"on_each_member's_sign": {"agree": 2, "disagree": 0}, "on_each_pair's_order": {"agree": 0, "disagree": 0, "too_close_to_tell": 1}, "mean_difference": -0.28, "mean_absolute_difference_as_percent_of_the_mean_size": 11.9, "mean_absolute_difference_in_changes_between_members_as_percent_of_their_mean_size": null}, "LDA against r²SCAN+rVV10": {"on_each_member's_sign": {"agree": 2, "disagree": 0}, "on_each_pair's_order": {"agree": 0, "disagree": 0, "too_close_to_tell": 1}, "mean_difference": -0.325, "mean_absolute_difference_as_percent_of_the_mean_size": 13.8, "mean_absolute_difference_in_changes_between_members_as_percent_of_their_mean_size": null}, "RPBE against r²SCAN+rVV10": {"on_each_member's_sign": {"agree": 2, "disagree": 0}, "on_each_pair's_order": {"agree": 0, "disagree": 0, "too_close_to_tell": 1}, "mean_difference": -0.225, "mean_absolute_difference_as_percent_of_the_mean_size": 9.6, "mean_absolute_difference_in_changes_between_members_as_percent_of_their_mean_size": null}, "TASK against r²SCAN+rVV10": {"on_each_member's_sign": {"agree": 2, "disagree": 0}, "on_each_pair's_order": {"agree": 0, "disagree": 0, "too_close_to_tell": 1}, "mean_difference": 0.42, "mean_absolute_difference_as_percent_of_the_mean_size": 17.9, "mean_absolute_difference_in_changes_between_members_as_percent_of_their_mean_size": null}}}, {"quantity": "the upward polarisation in the film's middle, as a share of the bulk's at the same strain, after relaxing from the upward state", "methods_and_checks": ["Each is a shorted, periodic stack at 0 K, relaxed in r²SCAN+rVV10 in VASP from one domain, with interfaces that the learned potential PET-MAD proposed. The other methods are single points on that structure. The electrodes are strained onto the film, by amounts and in cells that can differ between members. An alloy is one ordered arrangement. A stack with an electrode of pure Fe, Co or Ni has collinear spin, and any other has no spin, even if it's magnetic. The barriers' changes on switching also miss our mark. Eight are a mean of 0.7 eV (130%) from measured ones, which is worse than guessing no change. SrRuO₃'s screening length on BaTiO₃ is 2.1 and 3.4 times two measured ones. An electrode twice as thick moved two stacks' changes by 0.05 eV (14 and 10%). Faces of nearly the same energy can have very different barriers, and the search can miss a lower one. Between HfO₂, Hf₀.₅Zr₀.₅O₂ and ZrO₂ on one electrode, beyond the usual shift between those films, 30% of the barriers differed by over 0.25 eV (14% of their mean), and the worst by 2.5 eV, which can reverse the change on switching. So such a difference may come from the face that was found, and not from the film or electrode."], "members": [{"member": "(001), 8 cation planes thick", "note": "Its cell has 26 Å², with an electrode strained by up to 5%.", "r²SCAN+rVV10": 1.11}, {"member": "(111), 6 cation planes thick", "note": "Its cell has 45 Å², with an electrode strained by up to 2%.", "r²SCAN+rVV10": 0.94}]}, {"quantity": "the top electrode's electron barrier with the polarisation pointing away from it, less that with it pointing towards it, in eV", "methods_and_checks": ["Each is a shorted, periodic stack at 0 K, relaxed in r²SCAN+rVV10 in VASP from one domain, with interfaces that the learned potential PET-MAD proposed. The other methods are single points on that structure. The electrodes are strained onto the film, by amounts and in cells that can differ between members. An alloy is one ordered arrangement. A stack with an electrode of pure Fe, Co or Ni has collinear spin, and any other has no spin, even if it's magnetic. A barrier is the distance from the Fermi level to the film's band edge, extrapolated to its outermost cations along the straight line of the electrostatic potential at its middle's atoms, whose slope is the field. In a polar (001) fluorite that line is fitted with a tail from each face, which falls to 31% a plane, so its field is the one that the middle would have without the faces' distortions. A cubic electrode on a perovskite starts from one registry in both polarities, and otherwise each polarity has its own lowest interfaces. A change in their bonding can outweigh the imperfect screening, and reverse the sign. The barriers' changes on switching also miss our mark. Eight are a mean of 0.7 eV (130%) from measured ones, which is worse than guessing no change. SrRuO₃'s screening length on BaTiO₃ is 2.1 and 3.4 times two measured ones. An electrode twice as thick moved two stacks' changes by 0.05 eV (14 and 10%). Faces of nearly the same energy can have very different barriers, and the search can miss a lower one. Between HfO₂, Hf₀.₅Zr₀.₅O₂ and ZrO₂ on one electrode, beyond the usual shift between those films, 30% of the barriers differed by over 0.25 eV (14% of their mean), and the worst by 2.5 eV, which can reverse the change on switching. So such a difference may come from the face that was found, and not from the film or electrode."], "members": [{"member": "(001), 8 cation planes thick", "note": "Its cell has 26 Å², with an electrode strained by up to 5%.", "r²SCAN+rVV10": -0.65, "PBEsol": -0.63, "LDA": -0.62, "RPBE": -0.63, "TASK": -0.69}, {"member": "(111), 6 cation planes thick", "note": "Its cell has 45 Å², with an electrode strained by up to 2%.", "r²SCAN+rVV10": 0.17, "PBEsol": 0.16, "LDA": 0.16, "RPBE": 0.16, "TASK": 0.18}], "agreement": {"margin": 0.05, "all methods": {"on_each_member's_sign": {"agree": 2, "disagree": 0}, "on_each_pair's_order": {"agree": 1, "disagree": 0}}, "PBEsol against r²SCAN+rVV10": {"on_each_member's_sign": {"agree": 2, "disagree": 0}, "on_each_pair's_order": {"agree": 1, "disagree": 0}, "mean_difference": 0.005, "mean_absolute_difference_as_percent_of_the_mean_size": 3.7, "mean_absolute_difference_in_changes_between_members_as_percent_of_their_mean_size": 3.7}, "LDA against r²SCAN+rVV10": {"on_each_member's_sign": {"agree": 2, "disagree": 0}, "on_each_pair's_order": {"agree": 1, "disagree": 0}, "mean_difference": 0.01, "mean_absolute_difference_as_percent_of_the_mean_size": 4.9, "mean_absolute_difference_in_changes_between_members_as_percent_of_their_mean_size": 4.9}, "RPBE against r²SCAN+rVV10": {"on_each_member's_sign": {"agree": 2, "disagree": 0}, "on_each_pair's_order": {"agree": 1, "disagree": 0}, "mean_difference": 0.005, "mean_absolute_difference_as_percent_of_the_mean_size": 3.7, "mean_absolute_difference_in_changes_between_members_as_percent_of_their_mean_size": 3.7}, "TASK against r²SCAN+rVV10": {"on_each_member's_sign": {"agree": 2, "disagree": 0}, "on_each_pair's_order": {"agree": 1, "disagree": 0}, "mean_difference": -0.015, "mean_absolute_difference_as_percent_of_the_mean_size": 6.1, "mean_absolute_difference_in_changes_between_members_as_percent_of_their_mean_size": 6.1}}}, {"quantity": "the top electrode's effective screening length, in Å", "methods_and_checks": ["Each is a shorted, periodic stack at 0 K, relaxed in r²SCAN+rVV10 in VASP from one domain, with interfaces that the learned potential PET-MAD proposed. The other methods are single points on that structure. The electrodes are strained onto the film, by amounts and in cells that can differ between members. An alloy is one ordered arrangement. A stack with an electrode of pure Fe, Co or Ni has collinear spin, and any other has no spin, even if it's magnetic. A barrier is the distance from the Fermi level to the film's band edge, extrapolated to its outermost cations along the straight line of the electrostatic potential at its middle's atoms, whose slope is the field. In a polar (001) fluorite that line is fitted with a tail from each face, which falls to 31% a plane, so its field is the one that the middle would have without the faces' distortions. The effective screening length is ε₀ times the barrier's change on switching, over the displacement field's. A cubic electrode on a perovskite starts from one registry in both polarities, and otherwise each polarity has its own lowest interfaces. A change in their bonding can outweigh the imperfect screening, and reverse the sign. The barriers' changes on switching also miss our mark. Eight are a mean of 0.7 eV (130%) from measured ones, which is worse than guessing no change. SrRuO₃'s screening length on BaTiO₃ is 2.1 and 3.4 times two measured ones. An electrode twice as thick moved two stacks' changes by 0.05 eV (14 and 10%). Faces of nearly the same energy can have very different barriers, and the search can miss a lower one. Between HfO₂, Hf₀.₅Zr₀.₅O₂ and ZrO₂ on one electrode, beyond the usual shift between those films, 30% of the barriers differed by over 0.25 eV (14% of their mean), and the worst by 2.5 eV, which can reverse the change on switching. So such a difference may come from the face that was found, and not from the film or electrode."], "members": [{"member": "(001), 8 cation planes thick", "note": "Its cell has 26 Å², with an electrode strained by up to 5%.", "r²SCAN+rVV10": -0.046}, {"member": "(111), 6 cation planes thick", "note": "Its cell has 45 Å², with an electrode strained by up to 2%.", "r²SCAN+rVV10": 0.026}]}, {"quantity": "the field along the polarisation, in MV/cm", "methods_and_checks": ["Each is a shorted, periodic stack at 0 K, relaxed in r²SCAN+rVV10 in VASP from one domain, with interfaces that the learned potential PET-MAD proposed. The other methods are single points on that structure. The electrodes are strained onto the film, by amounts and in cells that can differ between members. An alloy is one ordered arrangement. A stack with an electrode of pure Fe, Co or Ni has collinear spin, and any other has no spin, even if it's magnetic. A barrier is the distance from the Fermi level to the film's band edge, extrapolated to its outermost cations along the straight line of the electrostatic potential at its middle's atoms, whose slope is the field. In a polar (001) fluorite that line is fitted with a tail from each face, which falls to 31% a plane, so its field is the one that the middle would have without the faces' distortions. A cubic electrode on a perovskite starts from one registry in both polarities, and otherwise each polarity has its own lowest interfaces. A change in their bonding can outweigh the imperfect screening, and reverse the sign. The barriers' changes on switching also miss our mark. Eight are a mean of 0.7 eV (130%) from measured ones, which is worse than guessing no change. SrRuO₃'s screening length on BaTiO₃ is 2.1 and 3.4 times two measured ones. An electrode twice as thick moved two stacks' changes by 0.05 eV (14 and 10%). Faces of nearly the same energy can have very different barriers, and the search can miss a lower one. Between HfO₂, Hf₀.₅Zr₀.₅O₂ and ZrO₂ on one electrode, beyond the usual shift between those films, 30% of the barriers differed by over 0.25 eV (14% of their mean), and the worst by 2.5 eV, which can reverse the change on switching. So such a difference may come from the face that was found, and not from the film or electrode."], "members": [{"member": "(001), 8 cation planes thick", "note": "Its cell has 26 Å², with an electrode strained by up to 5%.", "r²SCAN+rVV10": 3.74, "PBEsol": 3.62, "LDA": 3.55, "RPBE": 3.59, "TASK": 3.97}, {"member": "(111), 6 cation planes thick", "note": "Its cell has 45 Å², with an electrode strained by up to 2%.", "r²SCAN+rVV10": -1.17, "PBEsol": -1.07, "LDA": -1.11, "RPBE": -1.08, "TASK": -1.25}], "agreement": {"margin": 0.3, "all methods": {"on_each_member's_sign": {"agree": 2, "disagree": 0}, "on_each_pair's_order": {"agree": 1, "disagree": 0}}, "PBEsol against r²SCAN+rVV10": {"on_each_member's_sign": {"agree": 2, "disagree": 0}, "on_each_pair's_order": {"agree": 1, "disagree": 0}, "mean_difference": -0.01, "mean_absolute_difference_as_percent_of_the_mean_size": 4.5, "mean_absolute_difference_in_changes_between_members_as_percent_of_their_mean_size": 4.5}, "LDA against r²SCAN+rVV10": {"on_each_member's_sign": {"agree": 2, "disagree": 0}, "on_each_pair's_order": {"agree": 1, "disagree": 0}, "mean_difference": -0.065, "mean_absolute_difference_as_percent_of_the_mean_size": 5.1, "mean_absolute_difference_in_changes_between_members_as_percent_of_their_mean_size": 5.1}, "RPBE against r²SCAN+rVV10": {"on_each_member's_sign": {"agree": 2, "disagree": 0}, "on_each_pair's_order": {"agree": 1, "disagree": 0}, "mean_difference": -0.03, "mean_absolute_difference_as_percent_of_the_mean_size": 4.9, "mean_absolute_difference_in_changes_between_members_as_percent_of_their_mean_size": 4.9}, "TASK against r²SCAN+rVV10": {"on_each_member's_sign": {"agree": 2, "disagree": 0}, "on_each_pair's_order": {"agree": 1, "disagree": 0}, "mean_difference": 0.075, "mean_absolute_difference_as_percent_of_the_mean_size": 6.3, "mean_absolute_difference_in_changes_between_members_as_percent_of_their_mean_size": 6.3}}}]}